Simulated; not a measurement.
{"formula": "La6MgNi2", "space_group": "Immm", "property": "relaxed structure and formation energy", "method": {"name": "r²SCAN", "program": "dft", "known_error": "On alloys and other crystals with few anions or none in our tests, it missed measured formation enthalpies by 0.05 eV per atom and volumes by 1.5% on average. Its competing phases and elements may have used any of our builds. Put on one zero, their energies agreed within 0.13 meV per atom in nine of ten, but about one magnetic run in fifty ended in another state."}, "notes": ["A learned potential took the relaxation's first steps, and DFT finished it. No distortion of lower symmetry was looked for, except any that an order of spins or orbitals brings, so the crystal may be unstable against one.", "The hull is built from a list of measured and predicted phases of these elements, in the same method. Most of those were relaxed by a learned potential and then loosely by DFT, which in a few left the potential's cell as it was.", "In our tests the cohesive energies of 22 transition metals missed by 0.4 eV per atom on average, and a compound carries its elements' errors in proportion.", "The states at the Fermi level are averaged over about 0.1 eV.", "A label such as La1 counts that element's sites, in the structure's order.", "The formation energy is relative to double hcp La, hcp Mg and ferromagnetic fcc Ni.", "Our list of phases has no other structure of this formula, so none was compared."], "structure": {"cell": {"a": 9.591, "b": 10.528, "c": 10.698}, "sites": [["La", "8l", 0, 0.201, 0.2255], ["La", "8m", 0.3149, 0, 0.3292], ["La", "8n", 0.2987, 0.1726, 0], ["Mg", "2a", 0, 0, 0], ["Mg", "2c", 0.5, 0.5, 0], ["Ni", "4g", 0, 0.2847, 0], ["Ni", "4j", 0.5, 0, 0.1345]], "relaxed_in": "r²SCAN", "before_relaxation": {"source": "a calculated one from the Alexandria database", "space_group": "Immm", "cell": {"a": 9.645, "b": 10.428, "c": 10.695}, "sites": [["La", "8l", 0, 0.1992, 0.2309], ["La", "8m", 0.3154, 0, 0.3278], ["La", "8n", 0.2944, 0.1751, 0], ["Mg", "2a", 0, 0, 0], ["Mg", "2c", 0.5, 0.5, 0], ["Ni", "4g", 0, 0.2907, 0], ["Ni", "4j", 0.5, 0, 0.1277]]}}, "values": {"formation_energy_eV_per_atom": -0.169, "energy_above_hull_meV_per_atom": 19, "cohesive_energy_eV_per_atom": 4.01, "band_gap_eV": 0.0, "states_at_fermi_level_per_eV_per_atom": 0.82, "unenhanced_sommerfeld_coefficient_mJ_per_K2_per_mol_of_atoms": 1.93, "density_g_per_cm3": 6.0, "volume_Å3_per_atom": 30.0, "magnetic_order": "none", "dimensions_of_bonding": 3, "is_polar": false, "nearest_neighbours_Å": {"La–Ni": 2.57, "Mg–Ni": 3.0, "La–Mg": 3.21}, "neighbours": {"La1": "2 Ni at 2.57 and 3.49 Å, 2 Mg at 3.21 and 3.62 Å and 8 La (2 at 3.66, 4 at 3.76 and 2 at 3.85 Å)", "La2": "3 Ni (1 at 2.74 and 2 at 3.41 Å), 1 Mg at 3.53 Å and 10 La at 3.55 to 4.05 Å", "La3": "3 Ni (2 at 3.02 and 1 at 3.10 Å), 2 Mg at 3.39 and 3.95 Å and 10 La at 3.63 to 4.05 Å", "Mg1": "2 Ni at 3.00 Å and 8 La (4 at 3.21 and 4 at 3.39 Å)", "Mg2": "12 La (4 at 3.53, 4 at 3.62 and 4 at 3.95 Å) [icosahedron]", "Ni1": "8 La (2 at 2.57, 2 at 3.10 and 4 at 3.41 Å, the nearest two 140° apart) and 1 Mg at 3.00 Å", "Ni2": "8 La (2 at 2.74, 4 at 3.02 and 2 at 3.49 Å) and 1 Ni at 2.88 Å"}, "lowest_mixture_of_other_formulas": [{"formula": "La23Mg4Ni7", "space_group": "P6_3mc", "share_of_atoms": 0.83, "formation_energy_eV_per_atom": -0.182, "structure_is_from": "the Materials Project"}, {"formula": "La12MgNi6", "space_group": "Im-3", "share_of_atoms": 0.162, "formation_energy_eV_per_atom": -0.224, "structure_is_from": "Alexandria"}, {"formula": "LaMg2", "space_group": "Fd-3m", "share_of_atoms": 0.007, "formation_energy_eV_per_atom": -0.15, "structure_is_from": "the Materials Project"}], "energy_above_that_mixture_meV_per_atom": 19}, "notes_on_the_results": {"notes": ["No lower state came from starting with parallel or opposed spins."]}, "run_times": {"relaxation_and_ground_state": ["The learned potential PET-OMat, first guess at the structure, which DFT may not use (18 atoms): 11 s on 4 vCPUs (AMD EPYC).", "r²SCAN single point, 2 runs (18 atoms): 22 s (72 k-points, light settings) and 51 s (3×3×3 k-mesh, spin-polarised) on 4 vCPUs (Intel Xeon).", "r²SCAN single point, 12 runs (18 atoms): from 13 s to 50 s (both of those: 72 k-points, spin-polarised, light settings) on 16 vCPUs, summing to 6.5 min.", "r²SCAN relaxation (18 atoms, 72 k-points, 6 steps): 21 s on 16 vCPUs (AMD EPYC).", "r²SCAN single point with band energies (18 atoms, 96 k-points, bands at 90 k-points): 31 s on 16 vCPUs (AMD EPYC).", "Together these used 2.1 vCPU-hours."]}}